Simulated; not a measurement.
{"material": "HfNCl on GaS", "family": "stacked monolayers of unlike semiconductors", "design": {"first": "GaS", "second": "HfNCl"}, "what": "The band offsets of one monolayer on another. The barrier for an electron is the second sheet's conduction edge less the first's, and for a hole the first's valence edge less the second's. Where a sheet's two faces are of different elements, the one named last faces the other sheet. A polar sheet's free structure may be given either way up. No sheet's stability was tested. Structures are Cartesian, in Å.", "method": "Each free sheet is relaxed in r²SCAN+rVV10 within its structure type, after a rough relaxation in PBEsol. Its band edges against the vacuum are HSE06's, with r²SCAN's shift by spin–orbit coupling. A slightly strained common cell, relaxed in r²SCAN+rVV10, adds the dipole that joining makes. It stands for a twisted or incommensurate stack, on which the spacing and binding depend. The sheets' mixing of states and screening of each other are left out, as are excitons, and an alloy is one ordered cell. All is in VASP, without spin polarisation.", "check_against_measurements": {"summary": "No barrier for electrons was scored against a measurement in this family. Five between dichalcogenides of Mo, W or Pt were missed by 0.07 eV on average (Baranowski 2017, Li 2021, Catanzaro 2023, Zhao 2024, Zhang 2025). The one that was found for another sheet, from MoS₂ into BN, is converted from two measurements for holes that disagree (Xing 2020, Huberich 2026), and the calculation is 1.3 eV under their mean. The barrier for holes failed its check, mostly through doubtful measurements that it missed by up to 2.8 eV, as from WSe₂ into SnS₂ (Zribi 2019). It was 0.4 to 0.5 eV too small into BN from three dichalcogenides (Ulstrup 2019, Sushko 2020, Magorrian 2022), and 0.4 too large from MoSe₂ into PbI₂ (Xiao 2020). From WS₂ into GaS it is 0.97 eV, against 0.58 for stoichiometric GaS and 0.92 for a sulphur-poor film (Lu 2021). The least change below is a guess from those misses. No binding energy was checked.", "properties": {"barrier for electrons": {"bar": "unchecked", "least_change_taken_as_resolved": "0.6 eV"}}, "failed": {"barrier for holes": "an error in a change of 1.12 eV, against a bar of 0.35 and 1.07 for predicting no change, mostly through three doubtful measurements among nine"}}, "caution": "Some of these results are doubtful; see the notes after them.", "first": {"name": "GaS", "formula": "GaS", "structure_type": "like GaSe, with pairs of bonded cations", "edges_against_the_facing_vacuum_eV": {"r2SCAN": {"valence": -6.477, "conduction": -3.628}, "HSE06": {"valence": -6.811, "conduction": -3.51}, "HSE06_with_spin_orbit_shift": {"valence": -6.807, "conduction": -3.509}}, "edges_in_this_cell's_zone": ["0.34 Å⁻¹ from Γ", "M"], "gap_eV": 3.297, "least_direct_gap_eV": 3.82, "vacuum_rise_from_far_to_facing_side_eV": 0.0, "before_relaxing": {"symbols": ["S", "Ga", "Ga", "S"], "cell": [[3.4958, 0.0, 0.0], [-1.7479, 3.027452, 0.0], [0.0, 0.0, 18.517846]], "positions": [[0.0, 2.018301, 7.0], [0.0, 0.0, 8.038923], [0.0, 0.0, 10.478923], [0.0, 2.018301, 11.517846]]}, "relaxed": {"symbols": ["S", "Ga", "Ga", "S"], "cell": [[3.574396, 0.0, 0.0], [-1.787198, 3.095518, 0.0], [0.0, 0.0, 18.595889]], "positions": [[-0.0, 2.063679, 7.0], [-0.0, 0.0, 8.078039], [-0.0, 0.0, 10.51785], [-0.0, 2.063679, 11.595889]]}}, "second": {"name": "HfNCl", "formula": "HfNCl", "structure_type": "like β-ZrNCl", "edges_against_the_facing_vacuum_eV": {"r2SCAN": {"valence": -6.909, "conduction": -4.247}, "HSE06": {"valence": -7.413, "conduction": -4.01}, "HSE06_with_spin_orbit_shift": {"valence": -7.421, "conduction": -4.048}}, "edges_in_this_cell's_zone": ["0.06 Å⁻¹ from Γ", "K"], "gap_eV": 3.373, "least_direct_gap_eV": 3.602, "vacuum_rise_from_far_to_facing_side_eV": -0.0, "before_relaxing": {"symbols": ["Cl", "Hf", "N", "N", "Hf", "Cl"], "cell": [[3.62, 0.0, 0.0], [-1.81, 3.135012, 0.0], [0.0, 0.0, 20.081532]], "positions": [[1.81, 1.045004, 7.0], [0.0, 0.0, 8.740766], [-0.0, 2.090008, 9.190766], [0.0, 0.0, 10.890766], [-0.0, 2.090008, 11.340766], [1.81, 1.045004, 13.081532]]}, "relaxed": {"symbols": ["Cl", "Hf", "N", "N", "Hf", "Cl"], "cell": [[3.563949, 0.0, 0.0], [-1.781974, 3.08647, 0.0], [0.0, 0.0, 20.210818]], "positions": [[1.781974, 1.028823, 7.0], [0.0, -0.0, 8.801975], [0.0, 2.057647, 9.250031], [0.0, -0.0, 10.960787], [0.0, 2.057647, 11.408844], [1.781974, 1.028823, 13.210818]]}}, "alignment": "type II, with electrons in HfNCl and holes in GaS, 2.70 eV apart", "barriers_from_first_into_second_eV": {"electron": -0.597, "hole": 0.673}, "stack": {"principal_strains": [[-0.0015, -0.0015], [0.0015, 0.0015]], "spacing_A": 3.385, "rigid_binding_meV_per_A2": 12.9, "rise_of_second_sheet_by_the_dipole_eV": -0.058, "before_relaxing": {"symbols": ["S", "Ga", "Ga", "S", "S", "Ga", "Ga", "S", "S", "Ga", "Ga", "S", "S", "Ga", "Ga", "S", "S", "Ga", "Ga", "S", "S", "Ga", "Ga", "S", "S", "Ga", "Ga", "S", "Cl", "Hf", "N", "N", "Hf", "Cl", "Cl", "Hf", "N", "N", "Hf", "Cl", "Cl", "Hf", "N", "N", "Hf", "Cl", "Cl", "Hf", "N", "N", "Hf", "Cl", "Cl", "Hf", "N", "N", "Hf", "Cl", "Cl", "Hf", "N", "N", "Hf", "Cl", "Cl", "Hf", "N", "N", "Hf", "Cl"], "cell": [[9.443153, 0.0, 0.0], [-4.721577, 8.17801, 0.0], [0.0, 0.0, 28.145707]], "positions": [[4.047065, 0.778858, 7.0], [6.070599, 1.168287, 8.078039], [6.070599, 1.168287, 10.51785], [4.047065, 0.778858, 11.595889], [3.372554, 4.283719, 7.0], [5.396088, 4.673148, 8.078039], [5.396088, 4.673148, 10.51785], [3.372554, 4.283719, 11.595889], [0.674511, 1.947145, 7.0], [2.698044, 2.336574, 8.078039], [2.698044, 2.336574, 10.51785], [0.674511, 1.947145, 11.595889], [2.698043, 7.788581, 7.0], [0.0, 0.0, 8.078039], [0.0, 0.0, 10.51785], [2.698043, 7.788581, 11.595889], [-1e-06, 5.452006, 7.0], [2.023533, 5.841436, 8.078039], [2.023533, 5.841436, 10.51785], [-1e-06, 5.452006, 11.595889], [6.745109, 3.115432, 7.0], [-0.674511, 3.504861, 8.078039], [-0.674511, 3.504861, 10.51785], [6.745109, 3.115432, 11.595889], [-3.372555, 6.620294, 7.0], [-1.349022, 7.009723, 8.078039], [-1.349022, 7.009723, 10.51785], [-3.372555, 6.620294, 11.595889], [5.031577, 2.896003, 21.145707], [7.05511, 2.506574, 19.343732], [5.706088, 0.948858, 18.895676], [7.05511, 2.506574, 17.18492], [5.706088, 0.948858, 16.736863], [5.031577, 2.896003, 14.934889], [2.333533, 5.232577, 21.145707], [4.357066, 4.843148, 19.343732], [3.008044, 3.285432, 18.895676], [4.357066, 4.843148, 17.18492], [3.008044, 3.285432, 16.736863], [2.333533, 5.232577, 14.934889], [1.659023, 1.727716, 21.145707], [3.682555, 1.338287, 19.343732], [-2.388044, 7.95858, 18.895676], [3.682555, 1.338287, 17.18492], [-2.388044, 7.95858, 16.736863], [1.659023, 1.727716, 14.934889], [-0.36451, 7.569151, 21.145707], [1.659022, 7.179723, 19.343732], [0.31, 5.622006, 18.895676], [1.659022, 7.179723, 17.18492], [0.31, 5.622006, 16.736863], [-0.36451, 7.569151, 14.934889], [-1.039021, 4.06429, 21.145707], [0.984511, 3.674861, 19.343732], [-0.364511, 2.117145, 18.895676], [0.984511, 3.674861, 17.18492], [-0.364511, 2.117145, 16.736863], [-1.039021, 4.06429, 14.934889], [7.729621, 0.559429, 21.145707], [0.31, 0.17, 19.343732], [3.682555, 6.790293, 18.895676], [0.31, 0.17, 17.18492], [3.682555, 6.790293, 16.736863], [7.729621, 0.559429, 14.934889], [5.706088, 6.400864, 21.145707], [-1.713533, 6.011436, 19.343732], [6.380599, 4.453719, 18.895676], [-1.713533, 6.011436, 17.18492], [6.380599, 4.453719, 16.736863], [5.706088, 6.400864, 14.934889]]}, "relaxed": {"symbols": ["S", "Ga", "Ga", "S", "S", "Ga", "Ga", "S", "S", "Ga", "Ga", "S", "S", "Ga", "Ga", "S", "S", "Ga", "Ga", "S", "S", "Ga", "Ga", "S", "S", "Ga", "Ga", "S", "Cl", "Hf", "N", "N", "Hf", "Cl", "Cl", "Hf", "N", "N", "Hf", "Cl", "Cl", "Hf", "N", "N", "Hf", "Cl", "Cl", "Hf", "N", "N", "Hf", "Cl", "Cl", "Hf", "N", "N", "Hf", "Cl", "Cl", "Hf", "N", "N", "Hf", "Cl", "Cl", "Hf", "N", "N", "Hf", "Cl"], "cell": [[9.443153, 0.0, 0.0], [-4.721577, 8.17801, 0.0], [0.0, 0.0, 28.189073]], "positions": [[4.045748, 0.779338, 7.000087], [6.069457, 1.167132, 8.079862], [6.068691, 1.168064, 10.521019], [4.044753, 0.781579, 11.602151], [3.373521, 4.284817, 7.0], [5.397684, 4.672477, 8.079895], [5.397474, 4.670487, 10.519757], [3.374674, 4.283012, 11.601547], [0.674082, 1.948706, 7.002123], [2.697394, 2.338403, 8.079981], [2.698405, 2.338524, 10.52034], [0.669997, 1.949606, 11.594948], [2.696788, 7.787514, 7.002173], [-0.000314, 0.000198, 8.079117], [-0.00099, 0.00066, 10.519929], [2.695214, 7.78308, 11.59497], [1e-06, 5.452072, 7.001584], [2.02409, 5.837052, 8.08129], [2.024047, 5.837248, 10.519271], [0.001535, 5.453172, 11.601371], [6.745643, 3.11404, 7.000042], [-0.678408, 3.506772, 8.081292], [-0.678562, 3.506699, 10.519645], [6.746982, 3.11422, 11.603379], [-3.371019, 6.619939, 7.002539], [-1.345176, 7.012695, 8.081139], [-1.344373, 7.01301, 10.518842], [-3.36842, 6.6213, 11.586859], [5.031881, 2.895649, 21.187433], [7.055111, 2.506652, 19.387409], [5.7064, 0.948864, 18.940382], [7.054088, 2.507435, 17.229197], [5.706241, 0.949312, 16.782355], [5.02948, 2.895641, 14.976989], [2.334099, 5.232321, 21.187666], [4.357052, 4.843068, 19.387387], [3.007754, 3.285233, 18.940462], [4.356261, 4.841591, 17.229696], [3.008024, 3.284799, 16.782076], [2.33105, 5.235606, 14.980157], [1.658109, 1.726637, 21.187944], [3.682712, 1.338225, 19.387511], [-2.387732, 7.958396, 18.939855], [3.683567, 1.338468, 17.229632], [-2.387853, 7.958826, 16.783306], [1.664317, 1.725828, 14.986404], [-0.363718, 7.569424, 21.188786], [1.658929, 7.179729, 19.387295], [0.30998, 5.622111, 18.940122], [1.658535, 7.180363, 17.229044], [0.310255, 5.622415, 16.781115], [-0.363168, 7.565717, 14.980228], [-1.038912, 4.063678, 21.189073], [0.984356, 3.674969, 19.387085], [-0.364973, 2.117166, 18.939778], [0.984411, 3.675214, 17.228268], [-0.365222, 2.11727, 16.782414], [-1.038774, 4.062286, 14.978195], [7.72974, 0.559213, 21.187859], [0.309951, 0.170109, 19.387367], [3.682567, 6.790251, 18.939859], [0.310084, 0.170465, 17.230135], [3.682789, 6.789974, 16.78338], [7.732521, 0.565045, 14.985398], [5.705461, 6.40111, 21.188012], [-1.713249, 6.011405, 19.387406], [6.381039, 4.454135, 18.940235], [-1.712992, 6.010888, 17.228762], [6.38027, 4.453985, 16.782561], [5.7011, 6.399024, 14.994576]]}}, "notes_on_the_results": {"warnings": ["One barrier is too near zero for this method to settle the type of alignment."]}, "run_times": ["r²SCAN+rVV10 relaxation of a free sheet in VASP, on 9×9 k-points, 2 runs (4 to 6 atoms): 364 to 499 s each on 16 vCPUs (AMD EPYC).", "r²SCAN and HSE06 bands of a free sheet in VASP, on 18×18 k-points, 2 runs (4 to 6 atoms): 616 to 1,221 s each on 16 vCPUs (AMD EPYC).", "r²SCAN bands of a free sheet with spin–orbit coupling in VASP, on 36×36 k-points, 2 runs (4 to 6 atoms): 380 to 1,015 s each on 16 vCPUs (AMD EPYC).", "r²SCAN+rVV10 search for the stack's spacing in VASP, on 3×3 k-points (70 atoms): 2,709 s on 16 vCPUs (AMD EPYC).", "r²SCAN+rVV10 relaxation of the stack in VASP, on 3×3 k-points (70 atoms): 2,071 s on 16 vCPUs (AMD EPYC).", "r²SCAN+rVV10 energy and dipole of the stack in VASP, on 3×3 k-points (70 atoms): 1,208 s on 16 vCPUs (AMD EPYC).", "r²SCAN+rVV10 energy and dipole of the stack's lower sheet in VASP, on 3×3 k-points (28 atoms): 795 s on 16 vCPUs (AMD EPYC).", "r²SCAN+rVV10 energy and dipole of the stack's upper sheet in VASP, on 3×3 k-points (42 atoms): 671 s on 16 vCPUs (AMD EPYC)."]}